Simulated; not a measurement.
{"formula": "CoSbSe3", "space_group": "Pnma", "property": "band gap under pressure", "method": {"name": "r²SCAN+rVV10, from cells of slightly less and more volume with the shape and atoms relaxed, at 0 K", "program": "dft", "known_error": "In our tests of r²SCAN on nine mostly stiff crystals without moments, the gap's dE/d ln V was on average 1.0 eV from the measured one and its dE/dP 7 meV per GPa, though a soft crystal's error per GPa can be many times that."}, "notes": ["The slopes leave out spin–orbit coupling, which can change them."], "caution": "The crystal's structure or ground state is in some doubt; see the notes after the results.", "structure": {"cell": {"a": 8.861, "b": 3.696, "c": 13.015}, "sites": [["Co", "4c", 0.1591, 0.25, 0.0458], ["Sb", "4c", 0.0137, 0.25, 0.6642], ["Se", "4c", 0.1811, 0.25, 0.489], ["Se", "4c", 0.2828, 0.25, 0.2089], ["Se", "4c", 0.4979, 0.25, 0.5988]], "relaxed_in": "r²SCAN+rVV10", "starting_structure": "a calculated one from the Alexandria database"}, "values": {"gap_slope_with_pressure_meV_per_GPa": -50.0, "gap_slope_with_log_volume_eV": 2.38, "least_direct_gap_slope_with_log_volume_eV": 1.76, "hydrostatic_bulk_modulus_GPa": 47.6}, "ground_state": {"method": "r²SCAN+rVV10", "program": "dft", "energy_above_hull_meV_per_atom": 24, "band_gap_eV": 0.34, "band_gap_with_spin_orbit_eV": 0.32, "magnetic_order": "none"}, "notes_on_the_results": {"notes": ["With 1% less and more volume (steps of 0.01 in ln V), and the shape and atoms relaxed, the pressure changes by +0.50 and −0.46 GPa, which is a bulk modulus of 47.6 GPa. Each 1% of volume changes a by 0.46%, b by 0.14% and c by 0.40%.", "The r²SCAN+rVV10 gap changes by −24 meV when squeezed and by +24 meV when stretched, so dE/d ln V is 2.38 eV and dE/dP is −50.0 meV per GPa.", "The least direct gap changes by −18 meV when squeezed and by +17 meV when stretched, so its dE/d ln V is 1.76 eV and its dE/dP is −36.9 meV per GPa.", "The remaining notes are on the crystal's structure and ground state.", "In r²SCAN+rVV10, a gap as narrow as this crystal's is often half the real one, or less."]}, "run_times": {"this_property": ["r²SCAN+rVV10 relaxation in a fixed cell, 8 runs (20 atoms, 84 k-points): from 16 s (1 step) to 52 s (6 steps) on 16 vCPUs (Intel Xeon), summing to 4.5 min.", "r²SCAN+rVV10 single point with band energies, 3 runs (20 atoms, 60 k-points, bands at 28 k-points): 17 to 20 s each on 16 vCPUs (Intel Xeon), summing to 54 s.", "Together these used 87 vCPU-minutes."]}}